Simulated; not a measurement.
{"formula": "YHf2Ga4", "space_group": "I4/mmm", "property": "plasma frequency and Fermi velocity", "method": {"name": "r²SCAN", "program": "The DFT code and BoltzTraP2 26.3.1", "known_error": "In our tests on 28 metals, its plasma frequencies missed the measured ones by 13% in the median and were mostly too high, most of all in the magnets Fe and FeSn, at 1.7 and 2.6 times the measured."}, "notes": ["BoltzTraP2 interpolated the bands from 150 irreducible k-points. The sums over the Fermi surface are at 300 K, without spin–orbit coupling. The plasma frequency is Drude's, unscreened. All electrons are taken to have one mean free path λ, which isn't calculated. Correlations that make electrons heavier are left out."], "values": {"plasma_frequency_eV": 4.14, "rms_fermi_velocity_1e5_m_per_s": 4.81, "resistivity_times_mean_free_path_1e-16_ohm_m2": 14.4, "lowest_plasma_frequency_eV": 3.62, "highest_plasma_frequency_eV": 5.03, "resistivity_times_mean_free_path_along_best_axis_1e-16_ohm_m2": 10.3, "resistivity_times_mean_free_path_along_worst_axis_1e-16_ohm_m2": 18.0}, "structure": {"cell": {"a": 6.815, "c": 5.838}, "sites": [["Y", "2a", 0, 0, 0], ["Hf", "4d", 0, 0.5, 0.25], ["Ga", "8h", 0.3067, 0.3067, 0]], "relaxed_in": "r²SCAN", "starting_structure": "a calculated one from the Alexandria database"}, "ground_state": {"method": "r²SCAN", "program": "dft", "energy_above_hull_meV_per_atom": 116, "magnetic_order": "none"}, "notes_on_the_results": {"notes": ["The plasma frequency is 3.62 eV in the ab plane and 5.03 along c, with a root mean square of 4.14. On their own k-mesh, these sums have 0.55 states per eV and atom at the Fermi level.", "The resistivity times λ is 18.0 × 10⁻¹⁶ Ω m² in the ab plane and 10.3 along c, with a harmonic mean of 14.4."]}, "run_times": {"this_property": ["r²SCAN single point with band energies, 2 runs (7 atoms, 7×7×7 k-mesh): 19 s (bands at 59 k-points) and 27 s (bands at 150 k-points) on 4 vCPUs (Intel Xeon).", "r²SCAN single point with band energies (7 atoms, 7×7×7 k-mesh, bands at 320 k-points): 9 s on 16 vCPUs (AMD EPYC).", "BoltzTraP2, band interpolation and Boltzmann transport, 2 runs (7 atoms, 4 bands): 4 s (59 irreducible k-points) and 4 s (150 irreducible k-points) on 4 vCPUs (AMD EPYC).", "Together these used 6.0 vCPU-minutes."]}}